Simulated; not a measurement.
{"material": "amorphous SiO₂/largely crystalline HfO₂ with an oxide layer of 75% Ge and 25% Th", "family": "dipole layers between amorphous silica and largely crystalline hafnia", "design": {"dopant": "Ge", "codopant": "Th", "share": 25}, "added_cations_1e14_per_cm2": {"Ge": 5.44, "Th": 1.81}, "method": "Learned potentials made this structure. NEP89 quenched the two films, and PET-MAD relaxed them, and then, with every mass set to 25 u, melted the middle of the stack at 5000 K, held it at 3200 K for 4.5 ps, cooled it to 1400 K in 9 ps and then to 100 K, and relaxed it. r²SCAN at 500 eV (PAW, Γ point, dipole correction) then relaxed it for up to 12 steps, towards 0.12 eV/Å. Atoms tagged 0 stayed where the potentials put them, and those tagged 2 moved as one body. The undoped stacks' and crystalline oxides' values were calculated beforehand in the DFT code, with the same PAW files. A threshold shift is the vacuum step of a blank, which is the same stack with a layer of HfO₂, less this stack's.", "check_against_measurements": "This method missed its check: for six elements, differences between mean shifts were 0.32 V off, where 0.25 was allowed and predicting no change gives 0.44. That supports a large change's direction, and not its size. The other quantities are unchecked. No measured shift was compared for Ge. No measured shift was compared for Th.", "limits": "There is no silicon channel, gate metal or fixed charge, and the layer was put at the interface by hand. The potentials have no explicit long-range electrostatics. PET-MAD's energies favour large dipoles more than r²SCAN's do, so it probably exaggerates differences between layers. The slab's free faces can set its gap. The melt's height is fixed by an assumed volume for each oxide, which the added thickness mostly repeats.", "note": "This is one small glass. Its step scatters from glass to glass by 0.6 to 1.2 V, depending on the layer, so only the mean of many is a prediction. A state's shares are as the DFT code divides it among the atoms, and another division would give other shares.", "zero_of_the_shifts": "The blank only adds HfO₂ to HfO₂, which should shift nothing, yet its vacuum step lies 0.26 ± 0.05 V from that of the stack with no layer, for an unknown cause. So the zero of these shifts is unsure by about that much, and those from the blank were mostly more negative than the measured ones. This layer's mean shift is negative from the blank and positive from the stack with no layer, so the calculation doesn't show which way it moves a threshold.", "threshold_shift_of_all_cells_V": {"mean": -0.106, "standard_error": 0.07, "cells": 124, "mean_from_the_stack_with_no_layer": 0.166}, "r2SCAN": {"vacuum_step_hafnia_less_silica_eV": -1.092, "slab_gap_eV": 3.851, "highest_filled_state_shares": {"Si": 0.0, "O": 0.96, "Hf": 0.03, "Ge": 0.0, "Th": 0.0}, "lowest_empty_state_shares": {"Si": 0.01, "O": 0.53, "Hf": 0.28, "Ge": 0.16, "Th": 0.02}, "threshold_shift_V": -1.05, "largest_force_left_eV_per_angstrom": 0.112, "dopants": {"Ge": {"effective_coordination_number": 4.44, "oxygen_bond_angstrom": 1.794, "share_of_its_oxygens_on_Si": 0.17, "share_of_its_oxygens_on_Hf": 0.74}, "Th": {"effective_coordination_number": 5.09, "oxygen_bond_angstrom": 2.322, "share_of_its_oxygens_on_Si": 0.27, "share_of_its_oxygens_on_Hf": 0.73}}, "Si_O_Si_bridges": 42, "oxygens_on_one_Si": 12, "O_O_bonds": 0}, "structure_from_the_learned_potentials": {"cell_angstrom": [10.5, 10.5, 29.0], "elements": "Si Si O O O Si O Si Si O O Si O O Si O O O O O O Si O O Si Si Si Si O O O Si O O O O Si O Si O O O O O Si O O O Si O O Si O Si O O Si O O O Si O Si O O O O O Si O Si O Hf O Hf O O O O O O O O O Hf Hf Hf Hf O O O O O O O Hf Hf Hf O O O O O Hf Hf O O O O Hf O Hf O O O Hf O Hf Hf O Hf O O Hf O O O O Hf Hf Hf O Hf O O O O O Hf O Hf O O O O O O O O O O O Ge O Ge O Ge Ge Th Ge O O O Th O O O Ge", "tags": "110100111011100001001011010000100110001000000011011111000101111100111011111111111121212121222112112221222221222212122122121212212121112121111222111111111111111111111111", "positions_angstrom": [[10.05, 6.985, 11.873], [5.758, 7.525, 9.347], [6.332, 1.3, 5.033], [2.318, 5.409, 9.85], [5.314, 8.679, 8.24], [4.929, 1.329, 5.886], [5.674, 2.42, 10.038], [8.245, 4.528, 12.335], [9.438, 1.879, 11.697], [9.841, 3.925, 6.76], [7.123, 4.207, 11.221], [10.195, 6.812, 14.76], [0.357, 1.509, 10.999], [1.359, 10.039, 5.279], [8.41, 9.022, 7.227], [3.289, 8.158, 5.46], [5.456, 6.79, 6.256], [9.09, 5.728, 11.717], [3.045, 9.826, 7.472], [9.927, 9.384, 6.798], [4.519, 6.636, 9.863], [8.284, 3.799, 7.221], [2.869, 2.292, 10.053], [9.215, 3.243, 12.548], [10.483, 0.13, 5.924], [4.869, 7.466, 14.662], [7.74, 1.018, 5.807], [6.879, 6.454, 6.95], [4.402, 2.863, 5.966], [0.426, 1.409, 6.795], [0.995, 3.858, 11.235], [3.821, 6.833, 6.239], [3.861, 0.31, 5.196], [3.141, 0.188, 19.603], [1.592, 1.969, 17.813], [8.003, 7.577, 6.622], [0.567, 2.962, 7.186], [3.082, 6.84, 7.717], [1.274, 2.626, 10.216], [7.867, 2.301, 6.794], [8.279, 9.181, 8.819], [9.19, 0.723, 5.053], [6.716, 6.516, 8.57], [3.444, 5.372, 5.612], [4.472, 10.071, 8.246], [1.948, 3.514, 6.612], [0.943, 7.54, 15.419], [4.331, 0.114, 9.75], [2.856, 9.693, 5.842], [7.618, 4.922, 13.765], [8.276, 1.936, 10.542], [3.501, 5.823, 8.891], [7.884, 9.907, 11.444], [7.856, 10.437, 12.956], [8.104, 3.951, 8.813], [0.556, 2.949, 8.804], [3.469, 4.04, 6.562], [9.308, 0.763, 12.937], [7.447, 10.14, 6.589], [9.891, 7.607, 13.367], [7.222, 3.1, 10.048], [4.057, 1.15, 12.066], [1.9, 5.174, 11.386], [1.868, 9.687, 13.391], [3.98, 4.497, 8.067], [5.157, 0.792, 7.42], [1.086, 6.509, 11.789], [9.524, 8.026, 10.763], [4.292, 1.565, 10.505], [7.414, 4.981, 6.526], [8.123, 8.752, 10.369], [6.687, 7.998, 10.565], [7.679, 7.069, 19.788], [1.072, 9.669, 17.129], [8.392, 1.788, 16.798], [0.937, 4.52, 19.231], [8.863, 7.017, 15.697], [8.448, 0.51, 18.59], [5.456, 3.465, 13.221], [0.481, 0.295, 19.315], [6.598, 0.952, 13.002], [9.307, 2.641, 20.263], [2.395, 9.663, 23.959], [5.657, 2.833, 20.28], [2.393, 2.979, 22.433], [3.094, 2.423, 16.313], [5.892, 8.228, 22.439], [7.54, 5.427, 15.612], [4.143, 6.824, 21.953], [6.132, 9.968, 16.828], [9.395, 9.659, 23.964], [7.643, 9.346, 22.146], [2.392, 1.602, 23.906], [6.051, 4.731, 16.611], [3.696, 7.149, 15.71], [4.145, 0.313, 23.531], [0.76, 2.57, 19.645], [7.505, 1.679, 19.823], [2.394, 6.853, 23.908], [0.644, 9.346, 22.143], [0.646, 6.825, 21.952], [8.045, 8.142, 18.025], [0.643, 4.096, 22.14], [5.893, 2.979, 22.433], [7.644, 0.312, 23.532], [2.391, 4.411, 23.96], [7.642, 6.826, 21.953], [4.248, 8.36, 18.289], [4.142, 1.575, 21.949], [7.644, 5.562, 23.532], [0.646, 1.574, 21.948], [9.394, 2.978, 22.433], [8.885, 4.104, 16.552], [5.895, 4.407, 23.962], [6.134, 5.722, 19.517], [4.143, 5.563, 23.534], [7.645, 1.574, 21.949], [3.575, 0.09, 13.679], [0.644, 5.562, 23.531], [9.394, 6.849, 23.906], [9.849, 9.286, 18.445], [4.144, 4.097, 22.145], [2.638, 2.7, 20.358], [9.394, 8.228, 22.437], [9.434, 8.281, 20.259], [4.147, 9.349, 22.142], [9.394, 1.598, 23.902], [1.501, 4.15, 16.428], [2.395, 8.229, 22.436], [7.533, 8.812, 16.123], [0.644, 0.313, 23.529], [10.359, 5.191, 14.536], [4.32, 7.003, 19.79], [7.21, 2.159, 15.347], [5.893, 9.657, 23.967], [9.101, 10.174, 16.439], [9.394, 4.409, 23.96], [3.834, 5.495, 18.434], [5.539, 4.167, 18.403], [6.333, 7.282, 15.438], [0.396, 6.307, 19.916], [5.895, 1.597, 23.9], [7.644, 4.097, 22.143], [5.891, 6.848, 23.908], [9.034, 5.674, 19.872], [7.936, 9.456, 14.203], [3.643, 4.054, 15.206], [2.371, 7.341, 20.187], [10.121, 2.102, 15.652], [3.503, 0.278, 17.114], [5.949, 8.126, 20.377], [4.931, 6.232, 13.599], [10.444, 3.859, 15.742], [0.421, 7.372, 18.214], [4.843, 9.991, 18.031], [4.191, 2.638, 18.12], [4.146, 1.689, 19.915], [4.235, 4.638, 13.683], [0.426, 10.224, 14.861], [1.982, 0.239, 18.229], [2.14, 1.182, 14.971], [4.574, 1.445, 14.976], [5.588, 0.534, 19.337], [2.249, 6.41, 17.061], [7.244, 2.806, 18.189], [3.059, 4.768, 12.413], [4.688, 8.948, 14.03], [5.962, 2.094, 14.155]]}, "structure_after_r2SCAN": {"cell_angstrom": [10.5, 10.5, 29.0], "elements": "Si Si O O O Si O Si Si O O Si O O Si O O O O O O Si O O Si Si Si Si O O O Si O O O O Si O Si O O O O O Si O O O Si O O Si O Si O O Si O O O Si O Si O O O O O Si O Si O Hf O Hf O O O O O O O O O Hf Hf Hf Hf O O O O O O O Hf Hf Hf O O O O O Hf Hf O O O O Hf O Hf O O O Hf O Hf Hf O Hf O O Hf O O O O Hf Hf Hf O Hf O O O O O Hf O Hf O O O O O O O O O O O Ge O Ge O Ge Ge Th Ge O O O Th O O O Ge", "tags": "110100111011100001001011010000100110001000000011011111000101111100111011111111111121212121222112112221222221222212122122121212212121112121111222111111111111111111111111", "positions_angstrom": [[10.049, 7.195, 11.84], [5.781, 7.537, 9.357], [6.332, 1.3, 5.033], [2.274, 5.535, 9.799], [5.314, 8.679, 8.24], [4.929, 1.329, 5.886], [5.727, 2.485, 9.999], [8.286, 4.726, 12.291], [9.504, 2.07, 11.702], [9.841, 3.925, 6.76], [7.172, 4.307, 11.199], [10.138, 7.26, 14.735], [0.433, 1.666, 11.054], [1.359, 10.039, 5.279], [8.41, 9.022, 7.227], [3.289, 8.158, 5.46], [5.456, 6.79, 6.256], [9.11, 5.923, 11.636], [3.045, 9.826, 7.472], [9.927, 9.384, 6.798], [4.552, 6.624, 9.861], [8.284, 3.799, 7.221], [2.919, 2.398, 9.986], [9.287, 3.456, 12.526], [10.483, 0.13, 5.924], [4.823, 7.873, 14.762], [7.74, 1.018, 5.807], [6.879, 6.454, 6.95], [4.402, 2.863, 5.966], [0.426, 1.409, 6.795], [1.12, 3.982, 11.256], [3.821, 6.833, 6.239], [3.861, 0.31, 5.196], [3.157, 0.919, 19.686], [1.615, 2.565, 17.82], [8.003, 7.577, 6.622], [0.567, 2.962, 7.186], [3.082, 6.84, 7.717], [1.339, 2.746, 10.212], [7.867, 2.301, 6.794], [8.279, 9.181, 8.819], [9.19, 0.723, 5.053], [6.716, 6.516, 8.57], [3.444, 5.372, 5.612], [4.472, 10.071, 8.246], [1.948, 3.514, 6.612], [0.803, 8.082, 15.443], [4.34, 0.175, 9.737], [2.856, 9.693, 5.842], [7.672, 5.204, 13.696], [8.342, 2.046, 10.562], [3.519, 5.838, 8.885], [7.78, 10.048, 11.452], [7.82, 10.699, 12.922], [8.104, 3.951, 8.813], [0.556, 2.949, 8.804], [3.469, 4.04, 6.562], [9.313, 0.944, 12.902], [7.447, 10.14, 6.589], [9.852, 7.912, 13.28], [7.254, 3.169, 10.059], [4.111, 1.35, 12.027], [1.912, 5.379, 11.358], [1.856, 10.078, 13.419], [3.98, 4.497, 8.067], [5.157, 0.792, 7.42], [1.073, 6.702, 11.737], [9.536, 8.249, 10.749], [4.332, 1.656, 10.45], [7.414, 4.981, 6.526], [8.091, 8.882, 10.392], [6.697, 8.046, 10.569], [7.708, 7.727, 19.802], [1.129, 10.278, 17.18], [8.33, 2.31, 16.762], [0.994, 5.263, 19.106], [8.783, 7.435, 15.64], [8.483, 1.164, 18.603], [5.432, 3.834, 13.148], [0.5, 0.928, 19.352], [6.665, 1.335, 12.948], [9.373, 3.38, 20.217], [2.449, 10.468, 23.938], [5.701, 3.581, 20.255], [2.447, 3.784, 22.413], [3.104, 2.888, 16.284], [5.946, 9.032, 22.418], [7.459, 5.874, 15.495], [4.197, 7.629, 21.932], [6.256, 10.678, 16.842], [9.449, 10.464, 23.943], [7.697, 10.151, 22.126], [2.446, 2.407, 23.885], [6.003, 5.217, 16.542], [3.584, 7.553, 15.721], [4.199, 1.118, 23.51], [0.816, 3.291, 19.592], [7.577, 2.405, 19.799], [2.448, 7.658, 23.888], [0.698, 10.151, 22.122], [0.7, 7.63, 21.931], [8.092, 8.733, 18.035], [0.697, 4.901, 22.12], [5.947, 3.784, 22.413], [7.698, 1.117, 23.511], [2.445, 5.216, 23.939], [7.696, 7.631, 21.932], [4.39, 9.066, 18.27], [4.196, 2.38, 21.929], [7.698, 6.367, 23.511], [0.7, 2.379, 21.927], [9.448, 3.783, 22.412], [8.846, 4.606, 16.464], [5.949, 5.212, 23.942], [6.191, 6.412, 19.435], [4.197, 6.368, 23.514], [7.699, 2.379, 21.928], [3.558, 0.461, 13.705], [0.698, 6.367, 23.51], [9.448, 7.654, 23.886], [9.883, 9.937, 18.444], [4.198, 4.902, 22.125], [2.678, 3.486, 20.33], [9.448, 9.033, 22.417], [9.477, 8.987, 20.258], [4.201, 10.154, 22.121], [9.448, 2.403, 23.881], [1.466, 4.605, 16.361], [2.449, 9.034, 22.416], [7.507, 9.31, 16.17], [0.698, 1.118, 23.509], [10.404, 5.655, 14.488], [4.364, 7.714, 19.736], [7.19, 2.668, 15.276], [5.947, 10.462, 23.947], [9.101, 10.669, 16.431], [9.448, 5.214, 23.94], [3.862, 6.162, 18.425], [5.518, 4.833, 18.377], [6.259, 7.777, 15.588], [0.425, 7.009, 19.945], [5.949, 2.402, 23.88], [7.698, 4.902, 22.123], [5.945, 7.653, 23.888], [9.09, 6.354, 19.99], [7.854, 9.788, 14.216], [3.646, 4.471, 15.17], [2.419, 8.047, 20.112], [10.081, 2.567, 15.613], [3.554, 0.898, 17.174], [6.009, 8.827, 20.366], [5.03, 6.609, 13.726], [10.406, 4.311, 15.67], [0.406, 7.987, 18.213], [4.961, 10.695, 18.045], [4.197, 3.276, 18.11], [4.176, 2.424, 19.903], [4.27, 5.036, 13.664], [0.434, 10.65, 14.909], [2.014, 0.85, 18.308], [2.144, 1.611, 14.982], [4.591, 1.845, 14.926], [5.63, 1.252, 19.36], [2.111, 6.818, 17.082], [7.25, 3.426, 18.136], [3.124, 5.182, 12.375], [4.66, 9.338, 14.089], [5.969, 2.472, 14.077]]}, "run_times": ["melt and quench of 2 cells with the learned potential PET-MAD, 64 runs (168 atoms): 2,076 to 5,942 s each on 4 vCPUs (AMD EPYC, Intel Xeon).", "r²SCAN relaxation, 127 runs (168 atoms): 163 to 1,431 s each on 16 vCPUs (AMD EPYC, Intel Xeon).", "HSE06 single point, 4 runs (168 atoms): 518 to 877 s each on 16 vCPUs (AMD EPYC, Intel Xeon)."]}